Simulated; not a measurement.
{"formula": "SnS", "space_group": "Pnma", "property": "sound speeds, the Debye temperature, and rough estimates of the thermal conductivity", "method": {"name": "Christoffel's equation for sound, starting from the crystal as relaxed in r²SCAN+rVV10", "program": "dft", "run_in": "r²SCAN+rVV10", "by_quantity": ["Debye temperature, longitudinal speed of sound, transverse speed of sound: r²SCAN+rVV10, from the elastic constants"], "in_general": "The elastic constants, from strained cells in the ground state's own method, give the speeds and the Debye temperature. Cahill's model gives the conductivity of a glass, and Slack's formula a rough one for the crystal, with no scattering calculated and the anharmonicity guessed from Poisson's ratio. In our test on 51 measured crystals, with r²SCAN's elastic constants, Slack's was typically off by a factor of 2.6, either way. The ground state's own program gives the stresses. Our own scripts fit the elastic constants to them, and apply the published formulas."}, "values": {"longitudinal_sound_speed_of_a_polycrystal_in_km/s": 3.48, "shear_sound_speed_of_a_polycrystal_in_km/s": 2.07, "Debye_mean_of_the_sound_speeds_in_km/s": 2.25, "highest_sound_speed_in_any_direction_in_km/s": 4.24, "lowest_sound_speed_in_any_direction_in_km/s": 1.41, "acoustic_impedance_of_a_polycrystal_in_MRayl": 17.8, "Debye_temperature_from_the_elastic_constants_in_K": 231, "least_lattice_thermal_conductivity_at_300_K_by_Cahill's_model_in_W/(m_K)": 0.48, "lattice_thermal_conductivity_at_300_K_by_Slack's_formula_in_W/(m_K)": 3.7}, "structure": {"cell": {"a": 11.177, "b": 3.956, "c": 4.444}, "sites": [["Sn", "4c", 0.1186, 0.25, 0.1289], ["S", "4c", 0.3501, 0.25, 0.0154]], "relaxed_in": "r²SCAN+rVV10", "starting_structure": "a measured one from the Crystallography Open Database"}, "notes_on_the_results": {"notes": ["Sound, from the elastic constants by the DFT code's r²SCAN+rVV10: in a polycrystal 3.48 km/s lengthwise and 2.07 in shear, from a bulk modulus of 32.7 GPa, a shear modulus of 21.9 GPa and a density of 5.10 g/cm³. Its acoustic impedance is 17.8 MRayl.", "The three waves' speeds in km/s are 3.22, 2.30 and 2.22 along a; 4.09, 2.73 and 2.30 along b; 2.73, 2.69 and 2.22 along c. Over all directions they range from 1.41 to 4.24.", "Debye temperature: 231 K, from a mean speed of 2.25 km/s, which is over the single crystal's directions and weights the slowest waves most.", "Cahill's model gives 0.48 W/(m K) at 300 K for the conductivity that its lattice would have as a glass, which is roughly the least that it could have.", "Slack's formula gives 3.7 W/(m K) at 300 K, for 8 atoms in the primitive cell and a Grüneisen parameter of 1.39, which is only guessed from Poisson's ratio, 0.23. No scattering of phonons was calculated."]}, "run_times": {"this_calculation": ["r²SCAN+rVV10 relaxation in a fixed cell for the elastic constants, 7 runs (8 atoms, 100 k-points): from 30 s to 1.9 min (both of those: 5 steps) on 16 vCPUs (Intel Xeon), summing to 7.4 min."]}}